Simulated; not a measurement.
{"defect": "La in place of Hf", "place": "9.3 Å from the electrode's outer plane at interface 1, in the amorphous HfO₂", "stack": "amorphous HfO₂ between Ti₃AlC(001) electrodes", "series": ["La in place of the oxide's cation, in a stack of amorphous HfO₂ between Ti₃AlC(001) electrodes, by its depth", "Impurities in place of the oxide's cation in the middle of the oxide, in a stack of amorphous HfO₂ between Ti₃AlC(001) electrodes, by the element", "La in place of the oxide's cation in the middle of the oxide, for amorphous HfO₂ between electrodes, by the electrode"], "model": "The clean cell has 285 atoms and an area of 139 Å², with sides of 11.8 and 11.8 Å. It repeats the electrode and the oxide with no vacuum, so it's a shorted capacitor with two interfaces, whose outer planes of metal are 18.5 Å apart. The electrode is 5 atomic planes of cubic antiperovskite Ti₃AlC(001), ending in its planes of Ti and Al, as a stand-in for TiAlC. It has r²SCAN's lattice. The oxide has its exact formula, with no further oxygen for the electrode. So thin a glass lies partly in layers along the electrodes. The learned potential PET-MAD melted the oxide and cooled it over 19 ps to its bulk's density, with springs that kept the electrode whole and the layers from mixing. r²SCAN took the lowest of 3 such stacks, tried 14 local disturbances on it (none of the last round lowered it by over 0.06 eV), and relaxed its atoms and period. It is one model, and a real interface has many structures. A barrier comes from a straight line through the oxide's inner potentials, extended towards the metal, though in a glass they can bend. ", "method": "Plane-wave PAW DFT, with waves that fade out about a cutoff of 510 eV and end at 561, a shifted 2×2×1 k-mesh and 0.2 eV of Gaussian smearing, extrapolated to none. The meta-GGA r²SCAN and the screened hybrid HSE06 each relaxed all the atoms, and the meta-GGA LAK is a single point on r²SCAN's structures. Each functional's last run had a search for lower electronic states, and a free spin unless a note says otherwise. A hybrid gives the oxide the widest gap of these, and is the least suited to the metal. The learned potential PET-MAD relaxed 14 starts at this site. r²SCAN relaxed 3 of the resulting forms, and then the lowest with its ions moved as for a higher and a lower charge. HSE06 began from r²SCAN's lowest, from any near rival of another charge, and with those moves if a level lay near the Fermi level. Before r²SCAN's lowest form was chosen, another learned potential relaxed 64 distortions of the best so far, which gave no new form to try. The lattice is the clean stack's. Every formation energy includes r²SCAN's step to a 4×4×1 mesh, which is +0.00 eV. The oxide's band edges are its bulk's in the same functional, lined up by the potential at its inner atoms. A glass's lie in the tails of its bands. The cell is neutral, so any charge on the defect comes from the electrodes, whose Fermi level sets it. Every value is for this cell's 7.2 × 10¹³ defects per cm², with no correction to a lone defect. Inside the oxide that density favours smaller charges, lowers a positive defect's levels and raises a negative one's. No value has vibrations or temperature.", "known_errors": "Against 10 measured barriers for electrons, in stacks with stoichiometric interfaces, HSE06 was 1.34 eV off on average (42% of their size), mostly too low. That failed our check, as it did no better between like cases than predicting no change. Against 8 measured barriers for electrons, in stacks with oxidised interfaces, HSE06 was 0.80 eV off on average (25% of their size), mostly too low. That failed our check, as it did no better between like cases than predicting no change. A defect's shift of the barrier had the measured sign in 9 of 9 cases in HSE06, as a median over sites, though 7 of those medians were under 0.1 eV. No formation energy or size of a shift was checked. Where this model's barriers differ from a real gate's, a defect inside the oxide can take another charge there, and its energy differs by about its charge times that. In r²SCAN, doubling the cell's area (at one k-point) lowered the formation energies of charged defects inside the oxide by 0.07 to 0.21 eV in HfO₂ (four cases, averaging 3.5% of their mean size) and by 0.4 to 0.5 eV in SiO₂ (three, 23%). It moved two in amorphous Al₂O₃ by −0.1 and +0.7 eV, the second of which had rebuilt the small cell's glass, and two at an interface by up to 0.06 eV. A harder search, from other random starts, agreed within 0.02 eV in 22 of 23 sampled cases, and lowered one O vacancy in a glass by 1.4 eV (23%). Both used only PET-MAD. Further starts from another learned potential lowered 5 of 50 cases by over 0.1 eV, by a median of 0.4 eV (19%) and up to 4.8, and the method says whether this case had those. No search annealed, so a lower form can still be missed, above all in a glass.", "notes": ["In HSE06 and r²SCAN the bonding also changed over 5 Å from the defect (Hf111–O164, Hf150–O213 and O159–Hf228), which is particular to this model, and the bands' shifts include that dipole. Atoms there moved by up to 0.8 Å, so in another cell the energy could differ by half an eV or more.", "In r²SCAN the oxide's inner atoms hold a little charge at the Fermi level, in the tails of the electrode's states or in states of their own.", "With a free spin HSE06 makes a false magnet of this electrode (0.10 μB on its average atom), so its values here have no spin.", "In LAK and r²SCAN the spins of far atoms differ from the clean stack's, which adds noise to that energy."], "conventions": "A formation energy exchanges atoms with double hcp La and hcp Hf. A solid element has its r²SCAN structure and no spin, and a hybrid's energy for a metal is a doubtful zero. Edges and peaks count from the Fermi level, and the near atoms' places from the defect, with z rising through the oxide from interface 1 to 2. The barrier runs from the Fermi level to the oxide's conduction edge, and HSE06's is for its own relaxed stack. The bands' shift fades towards a far electrode because the two are shorted. A peak is one in the density of Kohn–Sham states on the oxide's atoms near the defect, between −5 and +2.8 eV, and isn't a charge transition level. An orbital of both spins that lay wholly on those atoms would count as two states. The defect's charge state counts from the clean site, and is inferred from the count of electrons, the spin and the electrode's gain of Bader electrons, where those agree. Other charge states are given if they were found within 0.7 eV in r²SCAN, or 0.35 in HSE06. The electrode's gain is a tenth to four fifths of the charge, since the oxide's polarisation offsets part of it, and its outer layer can take part.", "the_site_in_the_clean_stack_in_r²SCAN": [{"atom": "Hf141", "bonds_angstrom": ["O 2.03", "O 2.05", "O 2.06", "O 2.09", "O 2.11", "O 2.12", "O 2.64"], "bader_charge": 2.67}], "formation_energy_eV": {"HSE06": 1.12, "LAK": 1.11, "r²SCAN": 1.0}, "inferred_charge_state": {"HSE06": "not clear", "LAK": "−1", "r²SCAN": "not clear"}, "electron_barrier_of_the_clean_interface_eV": {"HSE06": 1.23, "LAK": 0.94, "r²SCAN": 0.91}, "agreement_of_the_functionals": {"formation_energy": "the same sign in all, with a spread of 0.12 eV, or 11% of its mean size"}, "relaxed_structure": {"HSE06": {"bonds_angstrom": {"La286": {"O282": 2.25, "O278": 2.32, "O189": 2.34, "O176": 2.36, "O169": 2.45, "O161": 2.51, "O226": 2.64, "O219": 3.1}}, "new_bonds_between_host_atoms_angstrom": {"Hf116–O159": 2.07, "Hf116–O226": 2.19, "O128–Hf148": 2.31, "Hf130–O248": 2.34}, "broken_bonds_angstrom": {"Hf111–O164": 3.1, "Hf116–O125": 3.21, "O124–Hf163": 2.87, "Hf150–O213": 3.16, "O159–Hf228": 3.08}, "largest_move_of_a_host_atom_angstrom": {"within 5 Å": 1.01, "beyond": 0.77}, "near_atoms_angstrom": {"La286": [0.0, 0.0, 0.0], "O282": [0.89, 2.03, -0.34], "O278": [0.14, 0.99, 2.1], "O189": [-0.74, -1.2, -1.86], "O176": [-1.67, -0.85, 1.44], "O169": [-2.13, 0.89, -0.8], "O161": [0.3, -2.45, 0.43], "O226": [1.98, -0.68, -1.61], "O219": [2.75, -0.12, 1.43], "Hf216": [1.05, -2.56, -1.58], "Hf256": [2.08, 1.79, -1.94], "Hf193": [-1.71, 0.73, -2.83], "O257": [0.45, 1.33, -3.12], "Hf163": [-1.84, -2.81, 0.84], "Hf261": [-1.06, -0.16, 3.37], "O126": [-1.55, 3.09, 0.83], "Hf187": [1.96, 1.06, 2.78]}}, "r²SCAN": {"bonds_angstrom": {"La286": {"O282": 2.26, "O278": 2.33, "O189": 2.34, "O176": 2.37, "O169": 2.48, "O161": 2.51, "O226": 2.62, "O219": 3.03}}, "new_bonds_between_host_atoms_angstrom": {"Hf116–O159": 2.08, "Hf116–O226": 2.18, "O128–Hf148": 2.3}, "broken_bonds_angstrom": {"Hf116–O125": 3.23, "O123–Hf196": 2.83, "O159–Hf228": 3.07}, "largest_move_of_a_host_atom_angstrom": {"within 5 Å": 1.01, "beyond": 0.7}}}, "other_minima_without_the_electronic_search": {"r²SCAN": [{"eV_higher": 0.13, "bonded_to": "seven O"}]}, "electrons": {"HSE06": {"oxide_edges_nearest_the_defect_in_the_clean_stack_eV": {"valence": -4.47, "conduction": 1.08}, "those_edges_as_the_layer_of_defects_shifts_them_eV": {"valence": -4.32, "conduction": 1.23}, "peaks_that_it_adds_in_that_gap": "none found", "bader_electrons_gained_by_the_electrode": -0.02, "bader_charges": {"La286": 2.16, "O282": -1.36, "O278": -1.34, "O189": -1.37, "O176": -1.38, "O169": -1.37, "O161": -1.41}, "their_changes_from_the_clean_stack": {"O282": -0.01, "O278": 0.03, "O189": 0.01, "O176": 0.01, "O169": -0.01, "O161": 0.0}, "shift_of_the_oxide's_bands_eV_by_distance_from_that_interface": {"4 Å": 0.08, "6 Å": 0.1, "9 Å": 0.18, "12 Å": 0.12, "15 Å": 0.07}}, "LAK": {"oxide_edges_nearest_the_defect_in_the_clean_stack_eV": {"valence": -3.8, "conduction": 0.78}, "those_edges_as_the_layer_of_defects_shifts_them_eV": {"valence": -3.62, "conduction": 0.97}, "peaks_that_it_adds_in_that_gap": "none found", "bader_electrons_gained_by_the_electrode": -0.09, "bader_charges": {"La286": 2.15, "O282": -1.35, "O278": -1.33, "O189": -1.37, "O176": -1.37, "O169": -1.37, "O161": -1.41}, "their_changes_from_the_clean_stack": {"O282": -0.01, "O278": 0.04, "O189": 0.02, "O176": 0.01, "O169": 0.0, "O161": 0.0}, "spin_on_the_near_atoms_muB": 0.0, "shift_of_the_oxide's_bands_eV_by_distance_from_that_interface": {"4 Å": 0.06, "6 Å": 0.14, "9 Å": 0.21, "12 Å": 0.15, "15 Å": 0.1}}, "r²SCAN": {"oxide_edges_nearest_the_defect_in_the_clean_stack_eV": {"valence": -3.69, "conduction": 0.76}, "those_edges_as_the_layer_of_defects_shifts_them_eV": {"valence": -3.51, "conduction": 0.93}, "peaks_that_it_adds_in_that_gap": "none found", "bader_electrons_gained_by_the_electrode": -0.07, "bader_charges": {"La286": 2.12, "O282": -1.33, "O278": -1.31, "O189": -1.35, "O176": -1.35, "O169": -1.35, "O161": -1.38}, "their_changes_from_the_clean_stack": {"O282": -0.01, "O278": 0.03, "O189": 0.02, "O176": 0.01, "O169": 0.0, "O161": 0.0}, "spin_on_the_near_atoms_muB": 0.0, "shift_of_the_oxide's_bands_eV_by_distance_from_that_interface": {"4 Å": 0.07, "6 Å": 0.13, "9 Å": 0.2, "12 Å": 0.14, "15 Å": 0.09}}}, "run_times": ["search of the defect's forms with the learned potential PET-MAD (285 atoms): 213 s on 16 vCPUs (Intel Xeon).", "relaxation with r²SCAN (285 atoms): 162 s on 16 vCPUs (AMD EPYC).", "single point with r²SCAN, 3 runs (285 atoms): 2,310 to 3,974 s each on 32 vCPUs (AMD EPYC, Intel Xeon).", "relaxation with r²SCAN, 6 runs (285 atoms): 1,094 to 4,139 s each on 32 vCPUs (AMD EPYC, AMD EPYC 9755).", "relaxations with a learned potential, and not DFT (285 atoms): 8 s on one shared H100.", "single point with r²SCAN (285 atoms): 148 s on one H200.", "run in the DFT code that needed a larger machine (285 atoms): 5,124 s on 60 vCPUs (Intel Xeon).", "single point with r²SCAN (285 atoms): 123 s on one H100.", "relaxation with r²SCAN (285 atoms): 91 s on one H100.", "single point with HSE06, 3 runs (285 atoms): 104 to 978 s each on one H200.", "relaxation with HSE06 (285 atoms): 56 s on one H200.", "relaxation with HSE06 (285 atoms): 2,735 s on 60 vCPUs (Intel Xeon).", "single point with HSE06 (285 atoms): 109 s on one H100.", "relaxation with HSE06 (285 atoms): 57 s on one H100.", "single point with LAK, 2 runs (285 atoms): 2,673 to 3,416 s each on 32 vCPUs (AMD EPYC, Intel Xeon)."]}